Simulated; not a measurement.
{"formula": "BaV10S16", "space_group": "P-1", "property": "band gap", "method": {"name": "HSE06, without phonons or spin–orbit coupling", "program": "dft", "known_error": "In our tests on 44 magnetic insulators of 3d metals, HSE06 missed the measured gap, mostly an edge of absorption, by 0.7 eV on average, and was usually too wide."}, "notes": ["Whether the gap is direct is left open, since the calculated cell is nearly 2 copies of a smaller one, whose bands it folds together.", "HSE06 can open a false gap in a magnetic chalcogenide, pnictide or intermetallic compound of V, Cr, Fe, Co or Ni that is really a metal, or make a real gap far too wide: in one of our tests three times the measured one.", "The remaining notes are on the crystal's structure and ground state.", "r²SCAN can give a metal moments that are too large, or that the real one lacks, and can choose the wrong order.", "r²SCAN's large moments on V made several metals' volumes over 5% too large in our tests."], "caution": "Some of these results are doubtful; see the notes after them.", "structure": {"cell": {"a": 6.895, "b": 9.029, "c": 9.213, "alpha": 99.39, "beta": 112.05, "gamma": 100.11}, "sites": [["Ba", "1a", 0, 0, 0], ["V", "1b", 0, 0, 0.5], ["V", "1f", 0.5, 0, 0.5], ["V", "2i", 0.0331, 0.4269, 0.8503], ["V", "2i", 0.1769, 0.6928, 0.5186], ["V", "2i", 0.3253, 0.3028, 0.4818], ["V", "2i", 0.4686, 0.5797, 0.1493], ["S", "2i", 0.0505, 0.8336, 0.6839], ["S", "2i", 0.1277, 0.8479, 0.3337], ["S", "2i", 0.169, 0.6751, 0.01], ["S", "2i", 0.1988, 0.477, 0.6584], ["S", "2i", 0.2995, 0.5222, 0.3434], ["S", "2i", 0.3296, 0.3281, -0.0077], ["S", "2i", 0.3726, 0.1515, 0.6652], ["S", "2i", 0.4508, 0.1667, 0.3147]], "relaxed_in": "r²SCAN", "starting_structure": "a calculated one from the Materials Project"}, "values": {"band_gap_eV": 1.17, "gap_type": null, "least_direct_gap_eV": null}, "ground_state": {"method": "r²SCAN", "program": "dft", "energy_above_hull_meV_per_atom": 4, "band_gap_eV": 0.0, "magnetic_order": "ferrimagnetic", "kind_of_order_is_decided_in_this_method": false}, "notes_on_the_results": {"notes": ["HSE06's state is the lower of two that were found with the d or f orbitals filled differently, by 2 meV per atom.", "The structure was relaxed as a metal's, since r²SCAN leaves it no gap.", "The remaining notes are on the crystal's structure and ground state.", "The magnetic order is undecided, since the lowest states are too close to rank with confidence.", "Against the structure on which the magnetic orders were first compared, the lowest one's relaxation strains the crystal by up to 2.4% and shifts atoms by up to 0.12 Å.", "The ground state's bands, in r²SCAN, touch or overlap only slightly, and that functional can close a real gap."]}, "run_times": {"this_property": ["HSE06 single point with band energies, 2 runs (27 atoms, 36 k-points, bands at 11 k-points, spin-polarised): 2.9 to 3.5 min each on 32 vCPUs (AMD EPYC).", "PBEsol+U single point, 6 runs (27 atoms, 8 k-points, spin-polarised): 22 to 43 s each on 4 vCPUs (AMD EPYC), summing to 3.0 min.", "PBEsol+U search for the lowest filling of the orbitals (27 atoms, 8 k-points, spin-polarised, light settings): 12 min on 4 vCPUs (AMD EPYC).", "Together these used 4.4 vCPU-hours."]}}